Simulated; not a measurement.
{"formula": "BeSnP2", "space_group": "I-42d", "property": "point defect", "of": {"defect": "C on P's site"}, "method": {"name": "HSE06 supercell at one k-point, with the atoms held where r²SCAN left them after a search in PBEsol, and corrected for its size", "program": "VASP 6.6.1, with our DFT code for the band gap and the permittivities, and pydefect 0.10.1 for the correction", "known_error": "Only two deep acceptors' levels were checked, which were 0.06 and 0.13 eV deeper than measured."}, "notes": ["Charges from +1 to −1 were calculated, in a supercell of 48 atoms whose images lie 10.1 Å apart. There, at one mean-value k-point, away from Γ, VASP relaxed nine defect structures with PBEsol, and then, with r²SCAN, the best at each charge that the defect held. A relaxation stops, often at its first step in the second functional, once it is predicted to gain under 4 meV more in the first or 8 meV in the second, and that gain is counted. One that runs out of steps may have up to 50 meV left. The size correction (after Kumagai and Oba) uses a static permittivity of 11.7 to 11.8 by axis.", "Only the nearest neighbours are listed, so longer bonds may be left out.", "A shallow level's depth isn't the hybrid's own, since the model takes its mass and permittivity from the study in r²SCAN.", "The remaining notes are on the crystal's structure and ground state.", "The gap in r²SCAN is typically 20 to 30% too narrow, by our tests."], "values": {"host_band_gap_eV": 1.64, "stable_charges": [0, -1], "transition_levels": [{"charges": "0/-1", "above_valence_band_eV": 0.04, "below_conduction_band_eV": 1.6, "kind": "shallow acceptor"}]}, "structure": {"cell": {"a": 5.408, "c": 10.874}, "sites": [["Be", "4a", 0, 0, 0], ["Sn", "4b", 0, 0, 0.5], ["P", "8d", 0.1986, 0.25, 0.125]], "relaxed_in": "r²SCAN", "starting_structure": "a calculated one from the Materials Project"}, "ground_state": {"method": "r²SCAN", "program": "our DFT code", "energy_above_hull_meV_per_atom": 5, "magnetic_order": "none"}, "notes_on_the_results": {"notes": ["VASP then ran HSE06 on three of the defect's structures and on the perfect cell, with the atoms held. Those are the states that were stable in r²SCAN or might become so, and the hybrid hasn't tested any other charge. The valence-band top is the perfect cell's highest level, moved by r²SCAN's step from its k-point to the true top, and the gap of 1.6 eV is HSE06's by our DFT code. These values leave out spin–orbit coupling, which narrows the ground state's gap by 0.03 eV.", "As the Fermi level rises through the gap, the defect's charge goes from 0 to −1. (0/−1) is shallow: no deeper state of its hole was found, and a hydrogen-like model with a calculated band mass of 0.41 free-electron masses binds it by roughly 0.041 eV. No positive state was found to be stable in the gap (though the crossing (+1/−1) lies only 0.27 eV inside the valence band).", "Counting from the valence-band top, the study from r²SCAN's energies, in the same gap, has (0/−1) shallow, about 0.041 eV from the valence-band top by a hydrogen-like model.", "At a charge of −1, it has 2 Be at 1.85 Å and 2 Sn at 2.19 Å, where P had 2 Be at 2.20 Å and 2 Sn at 2.52 Å."]}, "run_times": {"this_property": ["Our DFT code, r²SCAN single point (8 atoms, 75 k-points): 6 s on 4 vCPUs (Intel Xeon Platinum 8488C).", "Our DFT code, HSE06 single point with band energies (8 atoms, 5×5×5 k-mesh, bands at 3 k-points): 62 s on 16 vCPUs (AMD EPYC).", "Our DFT code, r²SCAN single point with band energies (8 atoms, 147 k-points, bands at 4 k-points): 7 s on 4 vCPUs (AMD EPYC).", "Our DFT code, r²SCAN DFPT Γ-point phonons, permittivity and Born charges with their ground state (8 atoms, 147 k-points, 8×8×8 k-mesh for the density and further k-points of its own for the field's response): 29 s on 16 vCPUs (AMD EPYC).", "pydefect, finite-size charge corrections, 10 runs: 2 to 3 s each on 4 vCPUs, summing to 23 s.", "Its runs, timed or not, include those on the perfect crystal, and the semilocal search for the defect's structures."]}}